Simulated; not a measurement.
{"material": "ZrO2 with Gd on 6.25% of the cation sites, Ce on 3.12% of the cation sites and compensating vacancies on 1.56% of the O sites, stress-free", "series": ["Fluorite oxides with 2 Gd on cation sites, 1 Ce on cation sites and 1 anion vacancy, in a cell of 32 formula units, stress-free: the host changes", "ZrO2 with 2 X on cation sites, 1 Ce on cation sites and 1 anion vacancy, in a cell of 32 formula units, stress-free: the element X changes", "ZrO2 with 2 Gd on cation sites, 1 X on cation sites and 1 anion vacancy, in a cell of 32 formula units, stress-free: the element X changes", "ZrO2 with 2n Gd on cation sites, n Ce on cation sites and n anion vacancies, in a cell of 32 formula units, stress-free: the number n changes"], "method": "Plane-wave PAW DFT in our DFT code, with static nuclei, in a neutral periodic cell of 32 formula units, Zr29Gd2CeO63. Structures were searched with the learned potential PET-MAD, which also proposed the steps, and relaxed on r²SCAN+rVV10's forces at the k-point (¼, ¼, ¼). Values in r²SCAN, PBEsol and LDA are each relaxed again in that functional, on its own lattice, and HSE06's are single points on the r²SCAN+rVV10 structures. Energies, gaps and charges are taken on four k-points that include Γ, after a search for lower electronic states, which also tries spin in the main method, and in the others if the gap is narrow. A gap is between the last filled and the first empty level there, a defect's included. The smooth cutoff is centred at 570 eV, or 510 eV in HSE06. The cell's edges are free and its angles held. The polar phase's long axis is a, its polar and spacer layers alternate along b, and its polar axis is c. Space groups are those of the pure oxides. The starting state was tested for a plateau by relaxing its atoms further, towards 0.001 eV/Å, and then its cell if they moved, and any fall of over 0.5 meV per formula unit was kept. The reversed states and any minimum on a route weren't tested so. The cations are in one fixed quasi-random arrangement. The 4f shell of Gd is held in the core. Coordinations are Hoppe's effective ones, with their weighted bond lengths. The dopants' and vacancies' sites aren't searched again in the reversed state, so it can differ in energy. Uniform reversal is a climbing elastic band on which the rows of anions along c are held in step, as is the ions' net shift along a and b. The atoms are otherwise free. A barrier is its top over the starting state. That top wasn't tested for a second unstable direction, so a lower way may lie beside it. The polarisation is half the charge that a reversal moves along c, by Berry phases. Those phases, and the images' and the reversed state's energies, are at (¼, ¼, ¼). The steepest slope is the field along c at which the band's own path would run downhill throughout. Nothing is relaxed in a field, so it only estimates the intrinsic coercive field. Real films switch by nuclei and moving walls, at lower fields. The free path holds no atoms, and its barrier depends on the cell's size. It was searched with PET-MAD, on which its way between the saddles rests. The other methods have only the saddle that is highest in the main one.", "known_errors": ["The checks against measurements give mean differences, for r²SCAN+rVV10 unless another method is named. Our marks were set beforehand. A value's is in brackets, and changes between compositions or stresses have to be within 50% of their size, with 80% going the right way.", "The polarisation by the tetragonal route, against spontaneous ones inferred from Y-doped HfO2 films: 12% off on 3 values (mark 20%). This met our marks.", "That polarisation, against √3 times the remanent one of (111) HfO2 films with Ce, Y or Zr: 2.1 times as large on 5 values (mark 20%); the changes are 46% off; 2 of 2 go the right way. This missed our marks. A remanent value counts only the part of a film that is polar and switches.", "The steepest slope of a uniform reversal's energy against its polarisation, on the route where it's least, against the coercive fields along c of (111) HfO2 films with Ce, Y or Zr: 7.7 times as large on 5 values (mark 50%). This missed our marks. Films switch by nuclei and moving walls.", "Barriers have no measured values. Other dopants weren't checked, nor the effects of vacancies or strain.", "VASP's r²SCAN+rVV10 differs by 4% on 22 barriers (of 74 meV per formula unit on average).", "In undoped crystals, on 24 barriers (of 106 meV per formula unit on average), the differences from the RPA are 5% for r²SCAN+rVV10, 7% for r²SCAN, 5% for PBEsol, 9% for LDA and 12% for HSE06.", "The free path is searched twice, the second time harder, and the lower sound one is kept. ", "Our DFT code warns that the Berry phases' mesh is coarse, but 2×2×4 k-points changed 15 polarisations by 0.3% at most.", "Another quasi-random arrangement of the dopants changed 48 uniform barriers by 11% on average, and 37 meV per formula unit at most."], "starting_state": {"r²SCAN+rVV10": {"a_b_c_A": [5.291, 5.094, 5.128], "volume_per_cation_site_A3": 34.55, "by_element": {"Gd": {"coordination": 6.9, "bond_A": 2.316, "bader_charge_e": 2.21}, "Zr": {"coordination": 6.6, "bond_A": 2.144, "bader_charge_e": 2.69}, "Ce": {"coordination": 6.5, "bond_A": 2.272, "bader_charge_e": 2.37}, "O": {"coordination": 3.4, "bond_A": 2.153, "bader_charge_e": -1.34}}, "mean_anion_shifts_from_fluorite_A": {"tetragonal_along_a": 0.336, "polar_along_c": 0.257, "antipolar_along_c": 0.25}}, "gap_eV": {"r²SCAN+rVV10": 2.06, "HSE06": 3.6}}, "uniform_reversal": {"by the tetragonal structure": {"motion": "The threefold oxygens go back through their fluorite sites, and the same layers end polar.", "barrier_meV_per_formula_unit": {"r²SCAN+rVV10": 31.7, "r²SCAN": 31.6, "PBEsol": 30.2, "HSE06": 29.8}, "polarisation_uC_per_cm2": {"r²SCAN+rVV10": 44.1, "r²SCAN": 42.8, "PBEsol": 45.0, "LDA": 44.5}, "steepest_slope_as_a_field_there_and_back_MV_per_cm": {"r²SCAN+rVV10": [7.2, 4.9], "r²SCAN": [7.0, 3.5], "PBEsol": [7.0, 4.9], "LDA": [8.1, 7.8]}, "reversed_state's_energy_meV_per_formula_unit": {"r²SCAN": 25.4, "PBEsol": 24.1, "LDA": 23.7}, "r²SCAN+rVV10": {"tetragonal_minimum": "yes", "anions'_mean_travel_against_the_cations_A": 0.488, "effective_charge_of_an_anion_over_that_travel_e": -1.98, "images": {"charge_switched_uC_per_cm2": [0.0, 5.9, 12.3, 21.5, 26.4, 34.0, 43.8, 52.3, 60.8, 68.4, 74.1, 81.9, 88.1], "energy_meV_per_formula_unit": [0.0, 4.4, 14.1, 21.7, 20.0, 12.7, 6.5, 12.3, 22.9, 29.8, 31.6, 28.4], "largest_force_left_eV_per_A": 0.06}}, "top": {"r²SCAN+rVV10": {"a_b_c_A": [5.26, 5.126, 5.13], "volume_per_cation_site_A3": 34.58, "by_element": {"Gd": {"coordination": 7.1, "bond_A": 2.322, "bader_charge_e": 2.22}, "Zr": {"coordination": 6.4, "bond_A": 2.142, "bader_charge_e": 2.69}, "Ce": {"coordination": 6.4, "bond_A": 2.247, "bader_charge_e": 2.38}, "O": {"coordination": 3.3, "bond_A": 2.153, "bader_charge_e": -1.35}}, "mean_anion_shifts_from_fluorite_A": {"tetragonal_along_a": 0.294, "polar_along_c": -0.149, "antipolar_along_c": -0.126}}, "gap_eV": {"r²SCAN+rVV10": 2.38, "HSE06": 3.88}}}, "with the layers changing roles": {"motion": "The spacer layers turn polar as the polar ones turn into spacers. Halfway is the Pbcn structure, or the tetragonal one where the antipolar shift vanishes.", "barrier_meV_per_formula_unit": {"r²SCAN+rVV10": 32.3, "r²SCAN": 31.5, "PBEsol": 31.4, "HSE06": 30.2}, "polarisation_uC_per_cm2": {"r²SCAN+rVV10": 44.5, "r²SCAN": 42.5, "PBEsol": 45.0, "LDA": 46.3}, "steepest_slope_as_a_field_there_and_back_MV_per_cm": {"r²SCAN+rVV10": [7.0, 4.1], "r²SCAN": [6.9, 4.4], "PBEsol": [6.7, 4.0], "LDA": [7.8, 5.9]}, "reversed_state's_energy_meV_per_formula_unit": {"r²SCAN+rVV10": 21.6, "r²SCAN": 20.2, "PBEsol": 21.2, "LDA": 23.2}, "antipolar_shift_near_halfway_A": {"r²SCAN+rVV10": 0.02, "r²SCAN": 0.02, "PBEsol": 0.02, "LDA": 0.02}, "r²SCAN+rVV10": {"anions'_mean_travel_against_the_cations_A": 0.496, "effective_charge_of_an_anion_over_that_travel_e": -1.97, "images": {"charge_switched_uC_per_cm2": [0.0, 4.2, 8.5, 12.8, 17.4, 22.3, 27.5, 33.1, 39.1, 49.0, 56.0, 61.6, 66.9, 71.9, 76.3, 80.6, 84.8, 88.9], "energy_meV_per_formula_unit": [0.0, 2.1, 7.1, 13.5, 19.7, 23.3, 23.5, 20.9, 17.1, 15.4, 21.2, 27.4, 31.4, 32.1, 30.3, 26.7, 23.2, 21.6], "largest_force_left_eV_per_A": 0.07}}, "top": {"r²SCAN+rVV10": {"a_b_c_A": [5.268, 5.126, 5.127], "volume_per_cation_site_A3": 34.61, "by_element": {"Gd": {"coordination": 7.3, "bond_A": 2.327, "bader_charge_e": 2.22}, "Zr": {"coordination": 6.3, "bond_A": 2.138, "bader_charge_e": 2.69}, "Ce": {"coordination": 6.1, "bond_A": 2.246, "bader_charge_e": 2.37}, "O": {"coordination": 3.2, "bond_A": 2.149, "bader_charge_e": -1.35}}, "mean_anion_shifts_from_fluorite_A": {"tetragonal_along_a": 0.297, "polar_along_c": -0.136, "antipolar_along_c": 0.129}}, "gap_eV": {"r²SCAN+rVV10": 2.32, "HSE06": 3.81}}}, "across the cation planes": {"motion": "The threefold oxygens go on through a plane of cations, by the Pbcm structure. That moves charge the opposite way to the other two routes.", "barrier_meV_per_formula_unit": {"r²SCAN+rVV10": 129.4, "r²SCAN": 139.3, "PBEsol": 133.1, "LDA": 133.6, "HSE06": 157.3}, "polarisation_uC_per_cm2": {"r²SCAN+rVV10": 68.1, "r²SCAN": 69.4, "PBEsol": 68.2, "LDA": 68.6}, "steepest_slope_as_a_field_there_and_back_MV_per_cm": {"r²SCAN+rVV10": [13.5, 16.8], "r²SCAN": [14.2, 17.5], "PBEsol": [13.8, 16.9], "LDA": [14.1, 17.2]}, "reversed_state's_energy_meV_per_formula_unit": {"r²SCAN+rVV10": 16.9, "r²SCAN": 16.5, "PBEsol": 15.5, "LDA": 16.4}, "r²SCAN+rVV10": {"anions'_mean_travel_against_the_cations_A": 0.736, "effective_charge_of_an_anion_over_that_travel_e": -2.03, "images": {"charge_switched_uC_per_cm2": [0.0, 7.5, 17.6, 31.6, 49.3, 69.2, 88.6, 106.1, 119.7, 127.9, 136.1], "energy_meV_per_formula_unit": [0.0, 6.6, 33.3, 71.2, 112.1, 129.2, 113.7, 82.5, 58.6, 34.7, 16.9], "largest_force_left_eV_per_A": 0.07}}, "top": {"r²SCAN+rVV10": {"a_b_c_A": [5.322, 5.035, 5.061], "volume_per_cation_site_A3": 33.9, "by_element": {"Gd": {"coordination": 7.1, "bond_A": 2.337, "bader_charge_e": 2.2}, "Zr": {"coordination": 6.1, "bond_A": 2.125, "bader_charge_e": 2.67}, "Ce": {"coordination": 5.8, "bond_A": 2.263, "bader_charge_e": 2.39}, "O": {"coordination": 3.1, "bond_A": 2.124, "bader_charge_e": -1.34}}, "mean_anion_shifts_from_fluorite_A": {"tetragonal_along_a": 0.339, "polar_along_c": 0.625, "antipolar_along_c": 0.623}}, "gap_eV": {"r²SCAN+rVV10": 2.03, "HSE06": 3.52}}}}, "easiest_uniform_route": {"r²SCAN+rVV10": "by the tetragonal structure or with the layers changing roles (within 2 meV)", "r²SCAN": "with the layers changing roles or by the tetragonal structure (within 2 meV)", "PBEsol": "by the tetragonal structure or with the layers changing roles (within 2 meV)", "HSE06": "by the tetragonal structure or with the layers changing roles (within 2 meV)"}, "lowest_free_path_found": {"search": "PET-MAD relaxed 14 paths, towards 3 reversed states. The one that was kept, by its r²SCAN+rVV10 top, began as the route with the layers changing roles, taken as a moving front. It has 2 high summits in PET-MAD, of which r²SCAN+rVV10 refined 1.", "barrier_meV_per_formula_unit": {"r²SCAN+rVV10": 27.4, "r²SCAN": 26.3, "PBEsol": 26.3, "LDA": 25.7, "HSE06": 25.2}, "r²SCAN+rVV10": {"barrier_eV_per_cell": 0.88, "barrier_over_the_lowest_uniform_one": 0.86, "rows_of_oxygen_at_the_top": {"under a fifth of the way": 0, "on their way": 8, "over four fifths of the way": 8}}, "top": {"r²SCAN+rVV10": {"a_b_c_A": [5.272, 5.122, 5.131], "volume_per_cation_site_A3": 34.64, "by_element": {"Gd": {"coordination": 7.3, "bond_A": 2.332, "bader_charge_e": 2.22}, "Zr": {"coordination": 6.4, "bond_A": 2.139, "bader_charge_e": 2.69}, "Ce": {"coordination": 6.1, "bond_A": 2.261, "bader_charge_e": 2.37}, "O": {"coordination": 3.3, "bond_A": 2.151, "bader_charge_e": -1.35}}, "mean_anion_shifts_from_fluorite_A": {"tetragonal_along_a": 0.304, "polar_along_c": -0.146, "antipolar_along_c": 0.155}}, "gap_eV": {"r²SCAN+rVV10": 2.19, "HSE06": 3.66}}}, "changes": {"from": "ZrO2, stress-free", "the barrier to uniform reversal by the tetragonal structure, in meV per formula unit": {"r²SCAN+rVV10": -10.5, "r²SCAN": -9.2, "PBEsol": -11.3, "HSE06": -11.3, "methods_agree_on_the_sign": "yes"}, "the barrier to uniform reversal with the layers changing roles, in meV per formula unit": "Not compared, as the two cases' bands pass by different structures halfway.", "the barrier to uniform reversal across the cation planes, in meV per formula unit": {"r²SCAN+rVV10": 0.3, "r²SCAN": -3.1, "PBEsol": -1.7, "LDA": 2.9, "HSE06": -6.5, "methods_agree_on_the_sign": "no"}, "the barrier on the lowest free path found, in meV per formula unit": {"r²SCAN+rVV10": -14.8, "r²SCAN": -14.5, "PBEsol": -15.3, "LDA": -12.6, "HSE06": -15.7, "methods_agree_on_the_sign": "yes", "note": "The two paths lead to different reversed states, by different routes, which the methods can rank differently. The two paths differ in kind, as only one has its rows in step at its top."}, "the polarisation that reverses by the tetragonal structure, in μC/cm²": {"r²SCAN+rVV10": -9.6, "r²SCAN": -8.9, "PBEsol": -9.5, "LDA": -11.9, "methods_agree_on_the_sign": "yes"}, "the polarisation that reverses across the cation planes, in μC/cm²": {"r²SCAN+rVV10": 1.6, "r²SCAN": 1.6, "PBEsol": 2.0, "LDA": 2.5, "methods_agree_on_the_sign": "yes"}}, "r²SCAN+rVV10_structure_at_the_top_by_the_tetragonal_structure": {"cell_A": [[10.519, 0.0, 0.0], [0.0, 10.251, 0.0], [0.0, 0.0, 10.261]], "fractional_positions": {"Gd": "0.9907 0.0053 0.0249; 0.4974 0.5008 0.5213", "Zr": "0.9885 0.0078 0.5298; 0.0150 0.2446 0.2794; 0.0034 0.2536 0.7764; 0.9918 0.5087 0.0280; 0.9893 0.5053 0.5270; 0.0136 0.7527 0.2763; 0.0061 0.7447 0.7764; 0.2610 0.0071 0.2786; 0.2579 0.0006 0.7717; 0.2360 0.2366 0.0091; 0.2388 0.2406 0.5357; 0.2559 0.5091 0.7793; 0.2441 0.7533 0.0212; 0.2386 0.7425 0.5292; 0.4913 0.0040 0.0237; 0.4903 0.0066 0.5265; 0.5159 0.2382 0.2784; 0.5000 0.2510 0.7826; 0.5143 0.5099 0.0155; 0.5125 0.7468 0.2755; 0.5055 0.7477 0.7707; 0.7654 0.0111 0.2823; 0.7573 0.0090 0.7765; 0.7375 0.2486 0.0321; 0.7380 0.2438 0.5343; 0.7650 0.5098 0.2788; 0.7594 0.5079 0.7759; 0.7410 0.7546 0.0237; 0.7398 0.7474 0.5242", "Ce": "0.2526 0.5057 0.2754", "O": "0.1463 0.1227 0.1516; 0.1098 0.1116 0.3993; 0.1387 0.1091 0.6475; 0.1138 0.1283 0.8920; 0.1084 0.3681 0.1311; 0.1631 0.3531 0.3889; 0.0813 0.3537 0.6239; 0.1566 0.3662 0.8768; 0.1443 0.6197 0.1371; 0.1070 0.6202 0.4009; 0.1395 0.6071 0.6470; 0.1081 0.6192 0.8956; 0.0941 0.8520 0.1287; 0.1772 0.8566 0.3725; 0.0785 0.8521 0.6199; 0.1596 0.8619 0.8737; 0.3922 0.1524 0.1439; 0.3595 0.1380 0.4044; 0.3918 0.1330 0.6546; 0.3548 0.1215 0.8984; 0.4122 0.3883 0.3472; 0.3372 0.3801 0.6449; 0.3977 0.3724 0.9179; 0.4012 0.6202 0.1453; 0.3629 0.6509 0.3986; 0.3820 0.6407 0.6553; 0.3621 0.6266 0.9014; 0.3332 0.9021 0.1173; 0.4285 0.9074 0.3586; 0.3297 0.8980 0.6141; 0.4082 0.8853 0.8723; 0.6408 0.1100 0.1501; 0.6147 0.1153 0.4035; 0.6373 0.1090 0.6496; 0.6019 0.1285 0.9021; 0.5793 0.3579 0.1299; 0.6680 0.3610 0.3817; 0.5949 0.3509 0.6442; 0.6540 0.3794 0.8909; 0.6530 0.6141 0.1403; 0.6188 0.6215 0.3880; 0.6462 0.6195 0.6497; 0.6112 0.6273 0.8923; 0.5754 0.8500 0.1155; 0.6723 0.8593 0.3688; 0.5765 0.8532 0.6175; 0.6565 0.8725 0.8781; 0.8857 0.1509 0.1564; 0.8629 0.1424 0.4052; 0.8900 0.1396 0.6514; 0.8489 0.1454 0.8959; 0.8357 0.4009 0.1168; 0.9231 0.4018 0.3638; 0.8357 0.3971 0.6210; 0.9132 0.3994 0.8708; 0.9000 0.6372 0.1540; 0.8614 0.6392 0.4038; 0.8918 0.6378 0.6510; 0.8577 0.6361 0.9033; 0.8268 0.8940 0.1272; 0.9259 0.9042 0.3656; 0.8248 0.9046 0.6093; 0.9046 0.8898 0.8571"}}, "run_times": ["tighter r²SCAN+rVV10 relaxations of the phases in our DFT code, 12 runs (95 atoms): 47 to 215 s each on 8 vCPUs (AMD EPYC, Intel Xeon).", "one route's r²SCAN+rVV10 relaxations and elastic bands in our DFT code, with starts and steps from PET-MAD, 3 runs (95 atoms): 982 to 2,155 s each on 8 vCPUs (AMD EPYC, Intel Xeon).", "a search for paths with PET-MAD, and its r²SCAN+rVV10 saddles in our DFT code, 2 runs (95 atoms): 829 to 1,086 s each on 16 vCPUs (AMD EPYC, Intel Xeon).", "r²SCAN+rVV10 single points in our DFT code, with a search for lower electronic states and Bader charges (95 atoms): 2,752 s on 8 vCPUs (Intel Xeon).", "the phases, bands and saddle relaxed again in r²SCAN, in our DFT code, with steps from PET-MAD (95 atoms): 1,901 s on 8 vCPUs (Intel Xeon).", "tighter r²SCAN relaxations of the phases in our DFT code (95 atoms): 429 s on 8 vCPUs (Intel Xeon).", "r²SCAN single points in our DFT code, with a search for lower electronic states (95 atoms): 825 s on 8 vCPUs (Intel Xeon).", "the phases, bands and saddle relaxed again in PBEsol, in our DFT code, with steps from PET-MAD (95 atoms): 1,789 s on 8 vCPUs (AMD EPYC).", "tighter PBEsol relaxations of the phases in our DFT code (95 atoms): 151 s on 8 vCPUs (AMD EPYC).", "PBEsol single points in our DFT code, with a search for lower electronic states (95 atoms): 372 s on 8 vCPUs (AMD EPYC).", "the phases, bands and saddle relaxed again in LDA, in our DFT code, with steps from PET-MAD (95 atoms): 1,896 s on 8 vCPUs (Intel Xeon).", "tighter LDA relaxations of the phases in our DFT code (95 atoms): 279 s on 8 vCPUs (Intel Xeon).", "LDA single points in our DFT code, with a search for lower electronic states (95 atoms): 507 s on 8 vCPUs (Intel Xeon).", "HSE06 single points in our DFT code, with a search for lower electronic states (95 atoms): 3,007 s on 16 vCPUs (Intel Xeon).", "r²SCAN+rVV10 single points in our DFT code, with a search for lower electronic states and Berry phases (95 atoms): 2,492 s on 8 vCPUs (AMD EPYC).", "r²SCAN single points in our DFT code, with a search for lower electronic states and Berry phases (95 atoms): 4,519 s on 8 vCPUs (Intel Xeon).", "PBEsol single points in our DFT code, with a search for lower electronic states and Berry phases (95 atoms): 1,488 s on 8 vCPUs (AMD EPYC).", "LDA single points in our DFT code, with a search for lower electronic states and Berry phases (95 atoms): 2,153 s on 8 vCPUs (Intel Xeon).", "r²SCAN+rVV10 single points in our DFT code, with a search for lower electronic states, 2 runs (95 atoms): 247 to 582 s each on 8 vCPUs (Intel Xeon)."]}